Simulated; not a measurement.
{"formula": "Ca2AgIrO6", "space_group": "P1", "property": "relaxed structure and formation energy", "method": {"name": "r²SCAN", "program": "dft", "known_error": "On oxides and halides in our tests, it missed measured formation enthalpies by 0.07 eV per atom and volumes by 1% on average. Its competing phases and elements may have used one too. Put on one zero, their energies agreed within 0.13 meV per atom in nine of ten, but about one magnetic run in fifty ended in another state."}, "notes": ["A learned potential took the relaxation's first steps, and DFT finished it. No distortion of lower symmetry was looked for, except any that an order of spins or orbitals brings, so the crystal may be unstable against one.", "The values with spin–orbit coupling rest on a further run, with no atom moved and the spins started along c. All the others leave it out.", "The hull is built from a list of measured and predicted phases of these elements, in the same method. Most of those were relaxed by a learned potential and then loosely by DFT, which in a few left the potential's cell as it was.", "In our tests the cohesive energies of 22 transition metals missed by 0.4 eV per atom on average, and a compound carries its elements' errors in proportion.", "A label such as Ca1 counts that element's sites, in the structure's order.", "The formation energy is relative to fcc Ag, fcc Ca, fcc Ir and O₂ molecules.", "Our list of phases has no other structure of this formula, so none was compared.", "Its gap is called direct or indirect in the zone of the magnetic cell, which is twice as large as the crystal's primitive cell and folds its bands.", "The magnetic orders were compared without spin–orbit coupling, which is strong on Ir, and can change which is lowest.", "r²SCAN can choose the wrong magnetic order, or give one to a crystal that really has none."], "caution": "Some of these results are doubtful; see the notes after them.", "structure": {"cell": {"a": 5.47, "b": 5.546, "c": 5.719, "alpha": 61.97, "beta": 61.86, "gamma": 89.99}, "sites": [["Ag", "1a", 0, 0, 0], ["Ca", "1a", 0.2364, 0.6761, 0.5318], ["Ca", "1a", 0.7299, 0.19, 0.5286], ["Ir", "1a", 0.5153, 0.5344, 0.9658], ["O", "1a", 0.2011, 0.336, 0.3859], ["O", "1a", 0.3114, 0.8035, 0.8195], ["O", "1a", 0.3832, 0.3206, 0.8428], ["O", "1a", 0.6303, 0.8058, 0.0465], ["O", "1a", 0.7727, 0.3271, 0.0497], ["O", "1a", 0.8384, 0.7751, 0.5364]], "relaxed_in": "r²SCAN", "before_relaxation": {"source": "a calculated one from the Alexandria database", "space_group": "R3", "cell": {"a": 5.706, "c": 14.618}, "sites": [["Ag", "3a", 0, 0, 0], ["Ca", "3a", 0, 0, 0.2245], ["Ca", "3a", 0, 0, 0.7329], ["Ir", "3a", 0, 0, 0.5213], ["O", "9b", 0.0143, 0.7393, 0.6065], ["O", "9b", 0.0679, 0.3595, 0.1203]]}}, "values": {"formation_energy_eV_per_atom": -1.661, "energy_above_hull_meV_per_atom": 57, "cohesive_energy_eV_per_atom": 4.78, "band_gap_eV": 0.36, "gap_is_direct": false, "least_direct_gap_eV": 0.4, "density_g_per_cm3": 6.11, "volume_Å3_per_atom": 12.94, "magnetic_order": "antiferromagnetic", "kind_of_order_is_decided_in_this_method": false, "net_moment_μB_per_formula_unit": 0.0, "formation_energy_with_spin_orbit_eV_per_atom": -1.67, "band_gap_with_spin_orbit_eV": 0.26, "dimensions_of_bonding": 3, "is_polar": true, "nearest_neighbours_Å": {"Ir–O": 1.89, "Ag–O": 2.13, "Ca–O": 2.24}, "neighbours": {"Ag": "6 O (5 at 2.13 to 2.36 and 1 at 2.69 Å) [AgO₆ octahedron, uneven bonds, angles 79 to 106°]", "Ca1 and Ca2": "6 O at 2.24 to 2.55 Å", "Ir": "6 O at 1.89 to 1.97 Å [IrO₆ octahedron, angles 84 to 98°]", "O1": "1 Ir at 1.89 Å, 2 Ca at 2.32 and 2.43 Å and 1 Ag at 2.69 Å", "O2, O3, O4, O5 and O6": "1 Ir at 1.91 to 1.97 Å, 1 Ag at 2.13 to 2.36 Å and 2 Ca at 2.24 to 2.55 Å"}, "shortest_distances_of_other_pairs_Å": {"Ca–Ir": 3.09, "Ag–Ca": 3.19, "Ca–Ca": 3.82, "Ag–Ir": 3.82}, "lowest_mixture_of_other_formulas": [{"formula": "CaAg2O4", "space_group": "I4_1/a", "share_of_atoms": 0.35, "formation_energy_eV_per_atom": -1.112, "structure_is_from": "the Materials Project"}, {"formula": "Ca2Ir2O7", "space_group": "Fd-3m", "share_of_atoms": 0.275, "formation_energy_eV_per_atom": -1.795, "structure_is_from": "Alexandria"}, {"formula": "Ca5Ir3O12", "space_group": "P-62m", "share_of_atoms": 0.25, "formation_energy_eV_per_atom": -2.159, "structure_is_from": "OQMD"}, {"formula": "Ca3IrO6", "space_group": "R-3", "share_of_atoms": 0.125, "formation_energy_eV_per_atom": -2.364, "structure_is_from": "OQMD"}], "energy_above_that_mixture_meV_per_atom": 57}, "notes_on_the_results": {"notes": ["The crystal's relaxation began in space group R3 with 10 atoms in the primitive cell, and didn't keep that symmetry.", "Through its 6 O, Ag shares a face with 1 Ca, edges with 3 Ca, and corners with 3 Ca and 6 Ir. Through its 6 O, Ca1 shares a face with 1 Ag, edges with 3 Ir, and corners with 3 Ag and 6 Ca (Ca–O–Ca 108 to 127°). Through its 6 O, Ca2 shares a face with 1 Ir, edges with 3 Ag, and corners with 6 Ca (Ca–O–Ca 108 to 127°) and 3 Ir. Through its 6 O, Ir shares a face with 1 Ca, edges with 3 Ca, and corners with 6 Ag and 3 Ca.", "The magnetic order is undecided, since the states that were compared may fill their orbitals differently.", "Against the structure on which the magnetic orders were first compared, the lowest one's relaxation strains the crystal by up to 5.9% and shifts atoms by up to 0.12 Å.", "Spin–orbit coupling changes the gap by at most a third, and on average narrows the direct gaps by under a third of the least one, so the bands are taken not to be inverted by it.", "Without a U, the gap in r²SCAN of a compound with moments on an open d shell can be several times too narrow."]}, "run_times": {"relaxation_and_ground_state": ["The learned potential PET-MAD, first guess at the structure, which DFT may not use (10 atoms): 15 s on 4 vCPUs (AMD EPYC).", "r²SCAN single point, 6 runs (10 atoms): from 12 s (6×6×6 k-mesh, light settings) to 31 s (256 k-points, spin-polarised, light settings) on 4 vCPUs (AMD EPYC), summing to 2.0 min.", "r²SCAN single point, 15 runs (spin-polarised): from 11 s (20 atoms, 108 k-points, light settings) to 77 s (20 atoms, 392 k-points) on 16 vCPUs, summing to 6.5 min.", "r²SCAN relaxation, 2 runs (spin-polarised): 23 s (10 atoms, 7×7×7 k-mesh, 7 steps) and 1.8 min (20 atoms, 150 k-points, 8 steps) on 16 vCPUs (AMD EPYC).", "r²SCAN single point with band energies, 3 runs (20 atoms, spin-polarised): from 20 s (60 k-points, bands at 11 k-points) to 2.3 min (392 k-points, bands at 273 k-points) on 16 vCPUs (AMD EPYC), summing to 4.0 min.", "r²SCAN+SOC single point with band energies, 2 runs (20 atoms, 60 k-points): 2.2 min (bands at 11 k-points) and 12 min (with a search for the band edges over many further k-points) on 16 vCPUs (AMD EPYC).", "Together these used 7.2 vCPU-hours."]}}